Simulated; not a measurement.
{"material": "amorphous SiO₂/largely crystalline HfO₂ with an oxide layer of 75% Pr and 25% Ba", "family": "dipole layers between amorphous silica and largely crystalline hafnia", "design": {"dopant": "Ba", "codopant": "Pr", "share": 75}, "added_cations_1e14_per_cm2": {"Ba": 1.81, "Pr": 5.44}, "method": "Learned potentials made this structure. NEP89 quenched the two films, and PET-MAD relaxed them, and then, with every mass set to 25 u, melted the middle of the stack at 5000 K, held it at 3200 K for 4.5 ps, cooled it to 1400 K in 9 ps and then to 100 K, and relaxed it. r²SCAN in our DFT code at 500 eV (PAW, Γ point, dipole correction) then relaxed it for up to 12 steps, towards 0.12 eV/Å. Atoms tagged 0 stayed where the potentials put them, and those tagged 2 moved as one body. The undoped stacks' and crystalline oxides' values were calculated beforehand in our DFT code, with the same PAW files. A threshold shift is the vacuum step of a blank, which is the same stack with a layer of HfO₂, less this stack's. The learned potential is poor for open 4f shells, so it melted La in place of Pr, and only the DFT relaxation tells the two apart. There Pr is trivalent, with its 4f electrons held in the core, so their levels are left out of the gap.", "check_against_measurements": "This method missed its check: for six elements, differences between mean shifts were 0.32 V off, where 0.25 was allowed and predicting no change gives 0.44. That supports a large change's direction, and not its size. The other quantities are unchecked. No measured shift was compared for Ba. No measured shift was compared for Pr.", "limits": "There is no silicon channel, gate metal or fixed charge, and the layer was put at the interface by hand. The potentials have no explicit long-range electrostatics. PET-MAD's energies favour large dipoles more than r²SCAN's do, so it probably exaggerates differences between layers. The slab's free faces can set its gap. The melt's height is fixed by an assumed volume for each oxide, which the added thickness mostly repeats.", "note": "This is one small glass. Its step scatters from glass to glass by 0.6 to 1.2 V, depending on the layer, so only the mean of many is a prediction. A state's shares are as our DFT code divides it among the atoms, and another division would give other shares.", "caution": "Some of these results are doubtful; see the notes after them.", "zero_of_the_shifts": "The blank only adds HfO₂ to HfO₂, which should shift nothing, yet its vacuum step lies 0.26 ± 0.05 V from that of the stack with no layer, for an unknown cause. So the zero of these shifts is unsure by about that much, and those from the blank were mostly more negative than the measured ones.", "threshold_shift_of_all_cells_V": {"mean": -0.905, "standard_error": 0.081, "cells": 128, "mean_from_the_stack_with_no_layer": -0.641}, "r2SCAN": {"vacuum_step_hafnia_less_silica_eV": -0.734, "slab_gap_eV": 4.172, "highest_filled_state_shares": {"O": 0.95, "Si": 0.0, "Hf": 0.02, "Pr": 0.02, "Ba": 0.0}, "lowest_empty_state_shares": {"O": 0.57, "Si": 0.06, "Hf": 0.16, "Pr": 0.18, "Ba": 0.03}, "threshold_shift_V": -0.369, "largest_force_left_eV_per_angstrom": 0.061, "dopants": {"Ba": {"effective_coordination_number": 5.97, "oxygen_bond_angstrom": 2.717, "share_of_its_oxygens_on_Si": 0.23, "share_of_its_oxygens_on_Hf": 0.62}, "Pr": {"effective_coordination_number": 5.03, "oxygen_bond_angstrom": 2.381, "share_of_its_oxygens_on_Si": 0.42, "share_of_its_oxygens_on_Hf": 0.5}}, "Si_O_Si_bridges": 44, "oxygens_on_one_Si": 8, "O_O_bonds": 0}, "structure_from_the_learned_potentials": {"cell_angstrom": [10.5, 10.5, 29.0], "elements": "O Si O Si O O Si Si O Si O Si O O O O Si O O O O Si Si O O O Si O O O O O Si O O O O Si O O O O Si O O Si Si Si O O O Si O O Si O O O O O O Si Si O O O O O Si Si Si Si O O O O O Hf O Hf O Hf O O O O Hf O O O Hf O O O Hf Hf O O O O O Hf O O O Hf O O O O O Hf Hf Hf Hf Hf Hf O O Hf O O O O Hf Hf O Hf O O Hf O Hf O O O O Hf Hf Hf O O O O O Pr O Ba Pr O Pr Pr Ba O O Pr Pr O O O O O O", "tags": "1100011110000011101010000110011010101000100101000000110010011111111111001212111211112212122112111112212212221221121221222122121222221111221212111111111111111111111", "positions_angstrom": [[1.741, 8.987, 13.387], [4.02, 2.904, 10.71], [5.775, 4.204, 5.309], [0.482, 7.724, 5.953], [7.397, 4.171, 7.319], [1.996, 0.322, 9.751], [5.37, 10.458, 10.392], [1.097, 8.748, 11.961], [7.509, 3.118, 11.903], [7.151, 4.893, 5.872], [1.87, 5.605, 8.188], [2.647, 4.184, 8.198], [4.549, 8.046, 6.21], [10.038, 4.964, 7.184], [7.045, 2.682, 9.404], [7.165, 5.248, 10.051], [6.447, 6.631, 9.652], [0.224, 9.252, 5.408], [7.699, 7.661, 9.406], [6.677, 8.81, 7.323], [2.927, 3.457, 9.639], [1.114, 0.074, 5.861], [10.056, 5.0, 5.553], [2.691, 8.866, 8.114], [0.391, 0.531, 7.229], [10.426, 5.924, 9.792], [1.607, 5.107, 13.716], [0.072, 7.45, 7.528], [1.223, 1.496, 5.08], [10.494, 7.556, 11.954], [1.0, 1.925, 11.568], [8.544, 4.627, 5.048], [2.754, 9.391, 9.593], [0.797, 4.043, 5.072], [2.46, 1.258, 13.996], [3.434, 2.932, 5.364], [6.825, 10.222, 9.65], [5.918, 7.465, 6.842], [4.088, 4.281, 7.463], [10.306, 6.548, 5.07], [5.099, 7.94, 13.643], [8.363, 1.619, 7.414], [0.286, 5.98, 8.209], [9.312, 5.338, 12.175], [2.669, 10.062, 5.914], [6.812, 3.764, 10.617], [9.507, 0.617, 8.036], [7.537, 9.067, 8.669], [5.611, 6.534, 8.134], [2.092, 7.518, 5.901], [8.942, 9.605, 8.141], [4.738, 3.371, 6.266], [5.206, 3.961, 10.822], [9.931, 1.155, 9.536], [7.131, 2.637, 7.804], [1.788, 3.089, 7.326], [1.216, 3.446, 13.689], [5.706, 2.26, 7.037], [6.842, 6.506, 5.904], [3.035, 5.101, 14.479], [4.347, 9.498, 9.672], [0.638, 0.75, 10.537], [6.017, 8.262, 12.352], [5.742, 7.301, 10.998], [0.366, 5.733, 14.519], [2.168, 8.438, 10.752], [4.757, 1.451, 10.416], [0.146, 9.999, 11.441], [1.955, 2.267, 12.821], [0.047, 5.99, 11.431], [1.808, 2.898, 5.688], [3.081, 8.616, 6.548], [8.92, 0.119, 20.291], [1.994, 8.972, 23.948], [1.769, 2.611, 19.813], [5.494, 8.969, 23.944], [7.06, 8.229, 18.04], [0.195, 6.562, 19.855], [9.206, 7.841, 19.342], [3.745, 2.572, 23.51], [0.227, 10.382, 18.268], [3.681, 1.61, 19.86], [9.253, 2.532, 19.405], [1.408, 3.246, 16.896], [3.747, 4.042, 22.119], [7.246, 4.04, 22.128], [5.442, 4.072, 18.667], [2.003, 6.528, 23.892], [2.05, 5.414, 20.312], [0.244, 4.044, 22.131], [7.244, 2.567, 23.514], [5.495, 7.936, 19.985], [5.644, 0.169, 20.132], [8.994, 6.528, 23.899], [3.77, 6.863, 19.709], [0.178, 1.213, 19.859], [3.716, 0.281, 18.413], [7.422, 0.348, 18.061], [5.464, 2.69, 20.169], [1.998, 3.72, 23.939], [7.248, 1.315, 21.928], [5.497, 9.548, 18.373], [3.752, 6.57, 21.933], [0.237, 1.318, 21.933], [3.757, 2.948, 18.262], [5.497, 5.159, 22.416], [0.242, 9.29, 22.134], [7.247, 6.568, 21.937], [5.391, 10.479, 16.463], [3.743, 9.29, 22.127], [8.992, 3.719, 23.947], [6.664, 1.697, 16.247], [2.045, 4.176, 18.562], [3.746, 7.821, 23.52], [2.209, 9.484, 18.29], [0.244, 7.823, 23.527], [8.994, 5.16, 22.423], [2.01, 0.103, 20.278], [5.496, 1.276, 23.88], [7.244, 7.82, 23.524], [3.743, 1.315, 21.928], [8.916, 5.487, 20.277], [7.246, 9.287, 22.129], [5.496, 6.526, 23.893], [8.821, 9.333, 18.031], [0.243, 2.572, 23.518], [8.552, 2.517, 16.063], [5.495, 10.404, 22.41], [0.246, 6.57, 21.942], [8.992, 8.971, 23.952], [1.993, 10.407, 22.416], [5.492, 3.718, 23.94], [7.202, 6.796, 19.684], [5.476, 3.401, 16.24], [6.977, 2.82, 18.217], [5.466, 5.422, 20.254], [1.992, 1.28, 23.884], [8.993, 10.407, 22.417], [7.324, 1.546, 19.789], [1.997, 5.16, 22.418], [7.998, 5.653, 15.054], [8.99, 1.277, 23.891], [3.92, 8.234, 18.057], [6.926, 5.509, 18.14], [3.751, 5.446, 18.215], [8.925, 3.756, 13.805], [2.192, 9.654, 16.316], [0.159, 0.714, 15.58], [3.27, 3.056, 15.64], [3.336, 2.807, 12.167], [3.684, 9.692, 14.642], [8.917, 4.151, 17.656], [5.62, 6.194, 15.706], [0.394, 5.383, 18.271], [1.49, 5.48, 12.091], [9.209, 7.366, 14.291], [7.812, 0.658, 12.538], [9.475, 1.492, 13.517], [6.602, 1.328, 14.329], [7.563, 8.496, 12.779], [5.538, 9.87, 11.914], [1.821, 7.839, 19.474], [9.249, 8.978, 16.175]]}, "structure_after_r2SCAN": {"cell_angstrom": [10.5, 10.5, 29.0], "elements": "O Si O Si O O Si Si O Si O Si O O O O Si O O O O Si Si O O O Si O O O O O Si O O O O Si O O O O Si O O Si Si Si O O O Si O O Si O O O O O O Si Si O O O O O Si Si Si Si O O O O O Hf O Hf O Hf O O O O Hf O O O Hf O O O Hf Hf O O O O O Hf O O O Hf O O O O O Hf Hf Hf Hf Hf Hf O O Hf O O O O Hf Hf O Hf O O Hf O Hf O O O O Hf Hf Hf O O O O O Pr O Ba Pr O Pr Pr Ba O O Pr Pr O O O O O O", "tags": "1100011110000011101010000110011010101000100101000000110010011111111111001212111211112212122112111112212212221221121221222122121222221111221212111111111111111111111", "positions_angstrom": [[1.588, 8.955, 13.249], [4.008, 2.902, 10.694], [5.775, 4.204, 5.309], [0.482, 7.724, 5.953], [7.397, 4.171, 7.319], [1.961, 0.31, 9.724], [5.32, 10.448, 10.37], [0.937, 8.719, 11.844], [7.483, 3.089, 11.866], [7.151, 4.893, 5.872], [1.87, 5.605, 8.188], [2.647, 4.184, 8.198], [4.549, 8.046, 6.21], [10.038, 4.964, 7.184], [7.023, 2.666, 9.396], [7.152, 5.238, 10.029], [6.444, 6.626, 9.636], [0.224, 9.252, 5.408], [7.699, 7.657, 9.398], [6.677, 8.81, 7.323], [2.921, 3.455, 9.627], [1.114, 0.074, 5.861], [10.056, 5.0, 5.553], [2.691, 8.866, 8.114], [0.391, 0.531, 7.229], [10.345, 5.892, 9.748], [1.55, 5.136, 13.589], [0.072, 7.45, 7.528], [1.223, 1.496, 5.08], [10.31, 7.558, 11.852], [0.967, 1.976, 11.424], [8.544, 4.627, 5.048], [2.698, 9.37, 9.589], [0.797, 4.043, 5.072], [2.33, 1.216, 13.847], [3.434, 2.932, 5.364], [6.792, 10.211, 9.644], [5.918, 7.465, 6.842], [4.088, 4.281, 7.463], [10.306, 6.548, 5.07], [4.974, 7.899, 13.521], [8.363, 1.619, 7.414], [0.286, 5.98, 8.209], [9.222, 5.318, 12.121], [2.669, 10.062, 5.914], [6.793, 3.759, 10.596], [9.507, 0.617, 8.036], [7.537, 9.067, 8.669], [5.611, 6.534, 8.134], [2.092, 7.518, 5.901], [8.942, 9.605, 8.141], [4.738, 3.371, 6.266], [5.192, 3.958, 10.826], [9.891, 1.206, 9.502], [7.131, 2.637, 7.804], [1.788, 3.089, 7.326], [1.142, 3.472, 13.542], [5.706, 2.26, 7.037], [6.842, 6.506, 5.904], [2.992, 5.084, 14.306], [4.287, 9.469, 9.711], [0.593, 0.755, 10.475], [5.947, 8.259, 12.294], [5.7, 7.292, 10.95], [0.353, 5.779, 14.415], [2.022, 8.384, 10.658], [4.731, 1.447, 10.379], [0.033, 9.997, 11.318], [1.874, 2.272, 12.703], [-0.06, 5.985, 11.374], [1.808, 2.898, 5.688], [3.081, 8.616, 6.548], [8.6, 0.003, 19.89], [1.663, 8.857, 23.554], [1.457, 2.515, 19.425], [5.163, 8.854, 23.55], [6.764, 8.171, 17.72], [-0.123, 6.45, 19.476], [8.892, 7.744, 19.011], [3.414, 2.457, 23.117], [-0.068, 10.296, 17.935], [3.352, 1.516, 19.482], [8.935, 2.447, 19.067], [1.089, 3.107, 16.54], [3.416, 3.927, 21.726], [6.915, 3.925, 21.735], [5.126, 3.967, 18.306], [1.672, 6.414, 23.499], [1.718, 5.293, 19.925], [-0.087, 3.93, 21.738], [6.912, 2.452, 23.121], [5.17, 7.833, 19.634], [5.343, 0.064, 19.768], [8.662, 6.413, 23.506], [3.453, 6.738, 19.328], [-0.136, 1.149, 19.485], [3.407, 0.175, 18.06], [7.124, 0.288, 17.685], [5.128, 2.586, 19.798], [1.667, 3.605, 23.546], [6.917, 1.2, 21.535], [5.179, 9.453, 18.041], [3.421, 6.455, 21.54], [-0.095, 1.204, 21.54], [3.446, 2.844, 17.866], [5.166, 5.044, 22.023], [-0.089, 9.175, 21.741], [6.916, 6.453, 21.544], [5.093, 10.44, 16.127], [3.412, 9.175, 21.734], [8.661, 3.604, 23.554], [6.469, 1.612, 15.949], [1.71, 4.083, 18.165], [3.414, 7.706, 23.127], [1.898, 9.366, 17.976], [-0.087, 7.708, 23.134], [8.663, 5.045, 22.03], [1.693, 0.006, 19.905], [5.164, 1.161, 23.486], [6.913, 7.705, 23.131], [3.412, 1.2, 21.535], [8.585, 5.375, 19.874], [6.915, 9.172, 21.736], [5.164, 6.411, 23.5], [8.526, 9.273, 17.754], [-0.088, 2.457, 23.124], [8.349, 2.426, 15.795], [5.164, 10.289, 22.017], [-0.085, 6.456, 21.549], [8.661, 8.856, 23.558], [1.662, 10.292, 22.023], [5.16, 3.603, 23.547], [6.885, 6.721, 19.326], [5.286, 3.319, 15.908], [6.693, 2.763, 17.895], [5.123, 5.317, 19.88], [1.661, 1.165, 23.491], [8.661, 10.292, 22.024], [7.029, 1.47, 19.424], [1.666, 5.046, 22.024], [7.965, 5.456, 15.051], [8.659, 1.162, 23.498], [3.623, 8.131, 17.715], [6.574, 5.451, 17.787], [3.422, 5.334, 17.816], [8.919, 3.655, 13.697], [1.903, 9.516, 16.03], [-0.014, 0.656, 15.38], [3.076, 2.979, 15.399], [3.298, 2.801, 12.135], [3.512, 9.619, 14.453], [8.556, 4.172, 17.31], [5.405, 6.041, 15.393], [0.07, 5.292, 17.881], [1.413, 5.524, 11.979], [9.082, 7.248, 14.198], [7.79, 0.604, 12.316], [9.498, 1.447, 13.271], [6.531, 1.206, 14.048], [7.49, 8.47, 12.713], [5.485, 9.862, 11.882], [1.502, 7.711, 19.113], [9.011, 8.88, 15.916]]}, "notes_on_the_results": {"known_limit": "Where our DFT code holds a lanthanide's 4f shell in the core, it uses pslibrary's PAW files with an added f projector. That projector was set by agreement with VASP, so a repeat in VASP isn't wholly independent. "}, "run_times": ["melt and quench of 2 cells with the learned potential PET-MAD, 64 runs (163 atoms): 4,009 to 5,451 s each on 4 vCPUs (AMD EPYC).", "r²SCAN relaxation in our DFT code, 128 runs (163 atoms): 138 to 1,197 s each on 16 vCPUs (AMD EPYC, Intel Xeon).", "HSE06 single point in our DFT code, 4 runs (163 atoms): 580 to 788 s each on 16 vCPUs (AMD EPYC)."]}